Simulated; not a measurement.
{"formula": "VMnGa2", "space_group": "P4/mmm", "property": "Bader charges", "method": {"name": "r²SCAN, with Bader's analysis of the density", "program": "our DFT code", "known_error": "In our tests on over 100 crystals, our DFT code's and VASP's mean charges of an element differed by 0.01 e in the median, and by about 0.3 e at most, in perchlorates, where our DFT code's match a calculation with all the electrons."}, "notes": ["A Bader charge is not an oxidation state: in a salt it's usually smaller, and in an alloy it also counts how the atoms share the space.", "Our own script averages the atoms' charges, and gives any maximum of the density on a bond between two like atoms of a non-metal or metalloid to those atoms.", "Electrons between the atoms, as in an electride, count as an atom's unless the density has a maximum there.", "The remaining notes are on the crystal's structure and ground state.", "r²SCAN can give a metal moments that are too large, or that the real one lacks, and can choose the wrong order."], "values": {"mean_charges_e": {"V": 0.77, "Mn": 0.22, "Ga": -0.49}, "mean_basin_volumes_Å3": {"V": 11.6, "Mn": 12.9, "Ga": 16.0}}, "structure": {"cell": {"a": 3.817, "c": 3.885}, "sites": [["V", "1a", 0, 0, 0], ["Mn", "1c", 0.5, 0.5, 0], ["Ga", "2e", 0, 0.5, 0.5]], "relaxed_in": "r²SCAN", "starting_structure": "a calculated one from the Alexandria database"}, "ground_state": {"method": "r²SCAN", "program": "our DFT code", "energy_above_hull_meV_per_atom": 55, "magnetic_order": "ferrimagnetic"}, "run_times": {"this_property": ["Our DFT code, r²SCAN single point with Bader charges (4 atoms, 3,456 k-points, spin-polarised): 76 s on 4 vCPUs (Intel Xeon)."]}}